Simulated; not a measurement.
{"material": "amorphous Sr₀.₈Hf₀.₂O₀.₇₃N₀.₃₁ on SiGe", "family": "amorphous insulators on silicon, germanium and other cubic channels", "design": {"channel": "SiGe", "host": "Sr", "guest": "Hf", "share": 0.2, "nitrogen": 0.3}, "what": "one periodic stack of amorphous Sr₀.₈Hf₀.₂O₀.₇₃N₀.₃₁ and SiGe(001), with two interfaces", "formula": "Hf12Sr47Ge44N22O54Si44", "method": "A stack is periodic, with two abrupt interfaces on SiGe(001), and has no native oxide, interlayer, hydrogen or fixed charge. The insulator has just enough extra anions to take the electrons of the faces' cut bonds. The channel is an unstrained, ordered cell of eight atoms, and not a random alloy. The insulator was melted and quenched between the faces by the learned potential PET-MAD, with every mass set to 25 u, under restraints that keep the channel whole, its back bonds free of anions, the anions apart and the film unpolarised. Then r²SCAN relaxed it for up to about eight steps at one k-point, with the channel's inner planes held, and lined up the two sides by the potentials at their atoms. The insulator's edges are medians over 6 cells of the glass alone, which PET-MAD quenched and r²SCAN relaxed. They are from PBE0 with 1/ε∞ of exact exchange, in one snapshot of PET-MAD's zero-point and 300 K vibrations. The channel's edges are HSE06's at r²SCAN's lattice, with the valence edge raised as spin–orbit coupling raises r²SCAN's. The code is our DFT code, but for the channel's lattice and spin–orbit shift and the glass's ε∞, which are VASP's.", "check_against_measurements": {"summary": "This method failed its check, against internal photoemission from one group on 12 channels and photoemission from seven groups on silicon. Between channels, a change in the insulator's conduction edge over the channel's valence edge was 0.68 eV off (root mean square), where 0.5 was allowed and predicting no change gives 0.70. A change of insulator was 0.69 eV off for electrons, against 0.64, and 0.87 for holes, against 0.92. Without silica, both were about twice as far off as predicting no change. Against internal photoemission, the conduction edges of insulators other than silica lay 0.5 eV too low on silicon, on average, and 0.5 eV too high on germanium. Barriers for holes were 0.7 eV too high on average, and Al₂O₃'s and HfO₂'s on silicon 0.9 to 2.3 eV too high. Nine of the alloy channels weren't compared, SiGe among them. The channel's gap, which the barrier for electrons subtracts, is unchecked, as are the density, the permittivity and the bonds.", "properties": {}}, "caveats": ["The potential feels no long-range field, and it sets where the ions near the interface end up, and so the interface's dipole. Melting eight pairs again in r²SCAN moved their mean barriers by up to 0.7 eV, and the standard errors leave that out.", "A stack has a gap if r²SCAN gives it over 0.3 eV at its one k-point. The others are averaged in, and the mean is unsound if they are the majority.", "By our own rule, a cell is partly crystallised if its cations' strongest Bragg peak is over half a perfect crystal's. Glassy ones have 0.15 to 0.4 of it, and some lie between.", "The hybrid's gaps of these glasses can miss those of real films by about 2 eV either way. Silica's is 9.9 eV against a measured 8.9 (Afanas'ev and Stesmans, 2000)."], "this_stack": {"electron_barrier_ev": null, "hole_barrier_ev": null, "r2scan_gap_at_one_k_point_ev": 0.059}, "mean_of_all_stacks": {"electron_barrier_ev": null, "hole_barrier_ev": null, "percent_with_a_gap": 30.0}, "partly_crystallised": false, "strongest_bragg_peak_of_the_cations": 0.183, "mean_atom_of_the_channel_faces": {"bonds_to_insulator_anions": 1.688, "bonds_to_insulator_cations": 0.0, "bonds_along_the_face": 0.125, "share_with_under_four_bonds": 0.188}, "largest_force_left_ev_angstrom": 0.431, "quench_ps": 13.8, "structure_from_learned_potential": {"lattice_angstrom": [[11.106, 0.0, 0.0], [0.0, 11.106, 0.0], [0.0, 0.0, 37.219]], "sites_fractional": [["Si", 0.9806, 0.9794, 0.3712], ["Ge", 0.2881, 0.2775, 0.382], ["Si", 0.9723, 0.4484, 0.3705], ["Ge", 0.254, 0.7875, 0.3825], ["Si", 0.483, 0.9757, 0.3788], ["Ge", 0.8011, 0.2978, 0.3697], ["Si", 0.4922, 0.4904, 0.3717], ["Ge", 0.7573, 0.7707, 0.372], ["Si", 0.1321, 0.3657, 0.337], ["Ge", 0.3844, 0.1254, 0.3403], ["Si", 0.125, 0.8771, 0.3362], ["Ge", 0.3688, 0.6331, 0.34], ["Si", 0.6276, 0.3772, 0.3354], ["Ge", 0.882, 0.1293, 0.3355], ["Si", 0.6123, 0.8776, 0.3361], ["Ge", 0.8837, 0.6204, 0.3383], ["Si", 0.0089, 0.2492, 0.2981], ["Ge", 0.2503, 0.0072, 0.3003], ["Si", 0.0057, 0.7484, 0.2996], ["Ge", 0.2463, 0.504, 0.3002], ["Si", 0.5052, 0.2472, 0.2999], ["Ge", 0.7445, 0.0029, 0.2996], ["Si", 0.4979, 0.7467, 0.2996], ["Ge", 0.7489, 0.5048, 0.2986], ["Si", 0.1223, 0.125, 0.2611], ["Ge", 0.3778, 0.375, 0.2611], ["Si", 0.1223, 0.625, 0.2611], ["Ge", 0.3778, 0.875, 0.2611], ["Si", 0.6223, 0.125, 0.2611], ["Ge", 0.8778, 0.375, 0.2611], ["Si", 0.6223, 0.625, 0.2611], ["Ge", 0.8778, 0.875, 0.2611], ["Si", 0.0027, 0.0, 0.2238], ["Ge", 0.2472, 0.25, 0.2238], ["Si", 0.0027, 0.5, 0.2238], ["Ge", 0.2472, 0.75, 0.2238], ["Si", 0.5027, 0.0, 0.2238], ["Ge", 0.7472, 0.25, 0.2238], ["Si", 0.5027, 0.5, 0.2238], ["Ge", 0.7472, 0.75, 0.2238], ["Si", 0.1223, 0.375, 0.1865], ["Ge", 0.3778, 0.125, 0.1865], ["Si", 0.1223, 0.875, 0.1865], ["Ge", 0.3778, 0.625, 0.1865], ["Si", 0.6223, 0.375, 0.1865], ["Ge", 0.8778, 0.125, 0.1865], ["Si", 0.6223, 0.875, 0.1865], ["Ge", 0.8778, 0.625, 0.1865], ["Si", 0.0027, 0.25, 0.1492], ["Ge", 0.2472, 0.0, 0.1492], ["Si", 0.0027, 0.75, 0.1492], ["Ge", 0.2472, 0.5, 0.1492], ["Si", 0.5027, 0.25, 0.1492], ["Ge", 0.7472, 0.0, 0.1492], ["Si", 0.5027, 0.75, 0.1492], ["Ge", 0.7472, 0.5, 0.1492], ["Si", 0.1223, 0.125, 0.1119], ["Ge", 0.3778, 0.375, 0.1119], ["Si", 0.1223, 0.625, 0.1119], ["Ge", 0.3778, 0.875, 0.1119], ["Si", 0.6223, 0.125, 0.1119], ["Ge", 0.8778, 0.375, 0.1119], ["Si", 0.6223, 0.625, 0.1119], ["Ge", 0.8778, 0.875, 0.1119], ["Si", 0.002, 0.0045, 0.0743], ["Ge", 0.2449, 0.2454, 0.0735], ["Si", 0.002, 0.5037, 0.0744], ["Ge", 0.2427, 0.7487, 0.0745], ["Si", 0.4973, 0.0072, 0.0753], ["Ge", 0.7423, 0.2522, 0.0745], ["Si", 0.4989, 0.5063, 0.0746], ["Ge", 0.7472, 0.7458, 0.0732], ["Si", 0.1158, 0.373, 0.0382], ["Ge", 0.3769, 0.1245, 0.0345], ["Si", 0.1201, 0.8769, 0.0374], ["Ge", 0.3695, 0.6241, 0.0361], ["Si", 0.6165, 0.3807, 0.0384], ["Ge", 0.8783, 0.1344, 0.0376], ["Si", 0.6081, 0.8739, 0.0401], ["Ge", 0.8803, 0.6221, 0.0348], ["Si", 0.9738, 0.2802, 0.9984], ["Ge", 0.2944, 0.9406, 0.003], ["Si", 0.9785, 0.783, 0.9975], ["Ge", 0.2619, 0.4685, 0.9992], ["Si", 0.4791, 0.2806, 0.9987], ["Ge", 0.7516, 0.9884, 0.0056], ["Si", 0.4695, 0.7752, 0.0004], ["Ge", 0.7514, 0.4852, 0.9973], ["O", 0.9498, 0.9891, 0.8295], ["O", 0.1192, 0.6346, 0.6602], ["O", 0.7027, 0.5612, 0.6628], ["O", 0.8803, 0.029, 0.6562], ["Sr", 0.9169, 0.78, 0.8627], ["O", 0.9905, 0.5838, 0.4935], ["Sr", 0.673, 0.1991, 0.5566], ["N", 0.8624, 0.3684, 0.9823], ["O", 0.3563, 0.5706, 0.8894], ["Sr", 0.1786, 0.1562, 0.6254], ["Hf", 0.5645, 0.922, 0.8582], ["Sr", 0.3454, 0.3377, 0.5626], ["N", 0.8637, 0.7253, 0.8], ["N", 0.405, 0.3907, 0.3943], ["Sr", 0.2708, 0.9821, 0.8714], ["Sr", 0.3621, 0.0819, 0.4457], ["Sr", 0.0358, 0.4221, 0.601], ["Sr", 0.0643, 0.8185, 0.7743], ["Sr", 0.4932, 0.016, 0.948], ["N", 0.8925, 0.3814, 0.6589], ["O", 0.853, 0.8628, 0.9991], ["O", 0.7877, 0.2572, 0.4166], ["Hf", 0.9021, 0.9585, 0.7054], ["O", 0.289, 0.767, 0.7478], ["N", 0.4848, 0.0543, 0.8855], ["Hf", 0.8606, 0.2045, 0.6381], ["O", 0.3795, 0.5757, 0.482], ["Sr", 0.2496, 0.7238, 0.9376], ["O", 0.7199, 0.0079, 0.9593], ["O", 0.1477, 0.3459, 0.6513], ["Sr", 0.0564, 0.009, 0.9419], ["N", 0.0999, 0.1293, 0.8846], ["Hf", 0.8145, 0.4349, 0.8798], ["Sr", 0.5907, 0.7297, 0.6887], ["O", 0.8729, 0.8874, 0.3846], ["O", 0.9848, 0.409, 0.8949], ["O", 0.5597, 0.418, 0.5689], ["Sr", 0.7374, 0.5892, 0.5947], ["O", 0.8224, 0.0789, 0.7384], ["N", 0.0224, 0.7698, 0.9552], ["O", 0.948, 0.2894, 0.497], ["Sr", 0.9738, 0.5485, 0.9459], ["Sr", 0.0756, 0.4553, 0.7016], ["O", 0.6505, 0.387, 0.9], ["O", 0.5909, 0.8649, 0.4813], ["Sr", 0.5039, 0.5105, 0.9335], ["N", 0.504, 0.0245, 0.556], ["N", 0.4262, 0.8096, 0.8453], ["O", 0.5729, 0.557, 0.4023], ["O", 0.2019, 0.17, 0.5603], ["Hf", 0.2448, 0.6049, 0.7654], ["Sr", 0.7496, 0.2196, 0.9379], ["Hf", 0.7598, 0.4223, 0.697], ["Sr", 0.9092, 0.6643, 0.6678], ["O", 0.1264, 0.8111, 0.5428], ["Sr", 0.762, 0.922, 0.6096], ["N", 0.3741, 0.8898, 0.3999], ["Sr", 0.7432, 0.9578, 0.4438], ["Sr", 0.4535, 0.7935, 0.609], ["N", 0.5048, 0.7471, 0.9579], ["O", 0.8687, 0.4687, 0.5589], ["O", 0.201, 0.9949, 0.4799], ["O", 0.0735, 0.6177, 0.7483], ["Sr", 0.1979, 0.6276, 0.518], ["Sr", 0.6535, 0.1094, 0.6926], ["Hf", 0.0995, 0.9039, 0.4471], ["Sr", 0.5689, 0.3688, 0.6338], ["Hf", 0.6218, 0.9063, 0.5328], ["O", 0.6088, 0.6679, 0.7589], ["O", 0.1602, 0.634, 0.8151], ["Hf", 0.3021, 0.674, 0.8498], ["O", 0.9471, 0.8572, 0.468], ["N", 0.6247, 0.7512, 0.5634], ["N", 0.8221, 0.7976, 0.7169], ["O", 0.8976, 0.7404, 0.6077], ["O", 0.1848, 0.7811, 0.878], ["Hf", 0.8822, 0.4502, 0.5074], ["O", 0.7955, 0.4648, 0.8293], ["O", 0.2719, 0.4587, 0.736], ["N", 0.3788, 0.3746, 0.9794], ["O", 0.5597, 0.2137, 0.969], ["N", 0.1626, 0.7486, 0.423], ["Hf", 0.968, 0.1555, 0.8484], ["Sr", 0.2373, 0.8055, 0.6853], ["Sr", 0.4669, 0.0741, 0.6187], ["N", 0.6876, 0.1837, 0.6245], ["O", 0.7164, 0.8571, 0.8799], ["O", 0.2731, 0.9235, 0.6204], ["Sr", 0.2495, 0.494, 0.4331], ["O", 0.9827, 0.2568, 0.8027], ["Sr", 0.1214, 0.755, 0.6034], ["N", 0.6152, 0.3207, 0.7075], ["Sr", 0.5035, 0.7294, 0.4384], ["N", 0.229, 0.2501, 0.4263], ["O", 0.0356, 0.0262, 0.4102], ["Sr", 0.5959, 0.5675, 0.8252], ["O", 0.5711, 0.3621, 0.8044], ["O", 0.7234, 0.753, 0.4183], ["O", 0.2227, 0.5322, 0.5781], ["O", 0.1857, 0.521, 0.9603], ["O", 0.8132, 0.2211, 0.8705], ["O", 0.384, 0.2738, 0.622], ["N", 0.9029, 0.2884, 0.6889], ["Sr", 0.729, 0.7755, 0.9388], ["Sr", 0.9308, 0.661, 0.4339], ["Sr", 0.7623, 0.3102, 0.7802], ["N", 0.8365, 0.4911, 0.7426], ["Sr", 0.0084, 0.2442, 0.4347], ["O", 0.5572, 0.0402, 0.4113], ["Sr", 0.7887, 0.9444, 0.7902], ["O", 0.0108, 0.4649, 0.413], ["O", 0.5827, 0.916, 0.6527], ["O", 0.3901, 0.598, 0.8014], ["Sr", 0.1608, 0.3154, 0.917], ["Sr", 0.5828, 0.2311, 0.8547], ["O", 0.0448, 0.21, 0.9668], ["N", 0.786, 0.9901, 0.5404], ["Sr", 0.4659, 0.8179, 0.7799], ["O", 0.8166, 0.6029, 0.901], ["Hf", 0.7897, 0.6662, 0.7549], ["Sr", 0.9997, 0.1282, 0.5372], ["Sr", 0.4815, 0.4265, 0.75], ["Sr", 0.0276, 0.1781, 0.7423], ["N", 0.0686, 0.966, 0.7225], ["Sr", 0.6222, 0.379, 0.4359], ["O", 0.2662, 0.9608, 0.9547], ["O", 0.9674, 0.2075, 0.5962], ["Sr", 0.9137, 0.7912, 0.5303], ["O", 0.5961, 0.9906, 0.8099], ["O", 0.4059, 0.6793, 0.6611], ["Sr", 0.9862, 0.5073, 0.8013], ["Sr", 0.5574, 0.5715, 0.5222], ["Sr", 0.2932, 0.4987, 0.6434], ["Sr", 0.2774, 0.9797, 0.543], ["O", 0.721, 0.4766, 0.486]]}, "structure_after_r2scan": {"lattice_angstrom": [[11.106, 0.0, 0.0], [0.0, 11.106, 0.0], [0.0, 0.0, 37.219]], "sites_fractional": [["Si", 0.9805, 0.9829, 0.3697], ["Ge", 0.2928, 0.2692, 0.3841], ["Si", 0.9718, 0.4488, 0.3695], ["Ge", 0.2564, 0.7913, 0.3807], ["Si", 0.4836, 0.9793, 0.3765], ["Ge", 0.8021, 0.2981, 0.3698], ["Si", 0.4917, 0.4925, 0.3708], ["Ge", 0.7571, 0.7739, 0.3713], ["Si", 0.1328, 0.3624, 0.3373], ["Ge", 0.3839, 0.1261, 0.3391], ["Si", 0.1256, 0.8795, 0.3354], ["Ge", 0.3699, 0.6348, 0.3393], ["Si", 0.6273, 0.3785, 0.3353], ["Ge", 0.8812, 0.1313, 0.3345], ["Si", 0.6132, 0.8778, 0.3349], ["Ge", 0.8823, 0.622, 0.3382], ["Si", 0.0091, 0.2505, 0.2976], ["Ge", 0.2507, 0.0076, 0.2992], ["Si", 0.0059, 0.7494, 0.2994], ["Ge", 0.2461, 0.5024, 0.3003], ["Si", 0.5057, 0.2487, 0.2994], ["Ge", 0.7459, 0.0027, 0.2989], ["Si", 0.4978, 0.7475, 0.2988], ["Ge", 0.7493, 0.5036, 0.2984], ["Si", 0.1223, 0.125, 0.2611], ["Ge", 0.3778, 0.375, 0.2611], ["Si", 0.1223, 0.625, 0.2611], ["Ge", 0.3778, 0.875, 0.2611], ["Si", 0.6223, 0.125, 0.2611], ["Ge", 0.8778, 0.375, 0.2611], ["Si", 0.6223, 0.625, 0.2611], ["Ge", 0.8778, 0.875, 0.2611], ["Si", 0.0027, 0.0, 0.2238], ["Ge", 0.2472, 0.25, 0.2238], ["Si", 0.0027, 0.5, 0.2238], ["Ge", 0.2472, 0.75, 0.2238], ["Si", 0.5027, 0.0, 0.2238], ["Ge", 0.7472, 0.25, 0.2238], ["Si", 0.5027, 0.5, 0.2238], ["Ge", 0.7472, 0.75, 0.2238], ["Si", 0.1223, 0.375, 0.1865], ["Ge", 0.3778, 0.125, 0.1865], ["Si", 0.1223, 0.875, 0.1865], ["Ge", 0.3778, 0.625, 0.1865], ["Si", 0.6223, 0.375, 0.1865], ["Ge", 0.8778, 0.125, 0.1865], ["Si", 0.6223, 0.875, 0.1865], ["Ge", 0.8778, 0.625, 0.1865], ["Si", 0.0027, 0.25, 0.1492], ["Ge", 0.2472, 0.0, 0.1492], ["Si", 0.0027, 0.75, 0.1492], ["Ge", 0.2472, 0.5, 0.1492], ["Si", 0.5027, 0.25, 0.1492], ["Ge", 0.7472, 0.0, 0.1492], ["Si", 0.5027, 0.75, 0.1492], ["Ge", 0.7472, 0.5, 0.1492], ["Si", 0.1223, 0.125, 0.1119], ["Ge", 0.3778, 0.375, 0.1119], ["Si", 0.1223, 0.625, 0.1119], ["Ge", 0.3778, 0.875, 0.1119], ["Si", 0.6223, 0.125, 0.1119], ["Ge", 0.8778, 0.375, 0.1119], ["Si", 0.6223, 0.625, 0.1119], ["Ge", 0.8778, 0.875, 0.1119], ["Si", 0.0042, 0.0016, 0.0747], ["Ge", 0.2485, 0.2432, 0.0731], ["Si", 0.0063, 0.4985, 0.0742], ["Ge", 0.2452, 0.7463, 0.0743], ["Si", 0.501, 0.0036, 0.0745], ["Ge", 0.7461, 0.2487, 0.0751], ["Si", 0.4974, 0.5063, 0.0751], ["Ge", 0.7469, 0.7481, 0.0741], ["Si", 0.1202, 0.3688, 0.0367], ["Ge", 0.3791, 0.1194, 0.0333], ["Si", 0.124, 0.8763, 0.037], ["Ge", 0.3717, 0.6219, 0.0349], ["Si", 0.6057, 0.3711, 0.0398], ["Ge", 0.8785, 0.1272, 0.038], ["Si", 0.6121, 0.8704, 0.0384], ["Ge", 0.8874, 0.6321, 0.0361], ["Si", 0.977, 0.2684, 0.9997], ["Ge", 0.2993, 0.9345, 0.0012], ["Si", 0.9902, 0.7835, 0.996], ["Ge", 0.2668, 0.464, 0.9975], ["Si", 0.4806, 0.2728, 0.997], ["Ge", 0.7585, 0.9827, 0.004], ["Si", 0.4773, 0.7674, 0.9987], ["Ge", 0.7797, 0.4568, 0.0147], ["O", 0.9827, 0.0188, 0.8146], ["O", 0.1193, 0.6425, 0.6514], ["O", 0.7105, 0.5231, 0.6607], ["O", 0.9179, 0.9973, 0.6458], ["Sr", 0.9086, 0.7336, 0.8595], ["O", 0.961, 0.5834, 0.4925], ["Sr", 0.6863, 0.211, 0.5608], ["N", 0.8652, 0.3648, 0.9846], ["O", 0.4044, 0.5646, 0.8819], ["Sr", 0.1825, 0.1444, 0.6306], ["Hf", 0.5724, 0.9178, 0.8577], ["Sr", 0.3478, 0.2912, 0.5611], ["N", 0.886, 0.7391, 0.7922], ["N", 0.4001, 0.3929, 0.3912], ["Sr", 0.2815, 0.9747, 0.8759], ["Sr", 0.3858, 0.0575, 0.4515], ["Sr", 0.029, 0.3864, 0.5873], ["Sr", 0.0832, 0.8302, 0.7778], ["Sr", 0.5007, 0.0167, 0.9498], ["N", 0.9177, 0.3431, 0.66], ["O", 0.8685, 0.8685, 0.9918], ["O", 0.7889, 0.2559, 0.4164], ["Hf", 0.9144, 0.9379, 0.6987], ["O", 0.3517, 0.7541, 0.7397], ["N", 0.4982, 0.0464, 0.887], ["Hf", 0.8619, 0.1728, 0.6361], ["O", 0.3661, 0.5855, 0.479], ["Sr", 0.2593, 0.7196, 0.9392], ["O", 0.7242, 0.008, 0.9576], ["O", 0.1234, 0.3496, 0.6454], ["Sr", 0.0573, 0.9979, 0.9414], ["N", 0.1077, 0.1221, 0.8841], ["Hf", 0.8296, 0.4293, 0.8805], ["Sr", 0.584, 0.7038, 0.6861], ["O", 0.8722, 0.8911, 0.3826], ["O", 0.9914, 0.3982, 0.8997], ["O", 0.553, 0.4065, 0.5735], ["Sr", 0.7078, 0.5787, 0.5896], ["O", 0.829, 0.0504, 0.7328], ["N", 0.0386, 0.7589, 0.9548], ["O", 0.9402, 0.2865, 0.496], ["Sr", 0.9834, 0.5415, 0.9497], ["Sr", 0.0998, 0.4654, 0.7013], ["O", 0.6603, 0.3851, 0.8975], ["O", 0.5647, 0.9079, 0.4763], ["Sr", 0.5099, 0.4987, 0.9345], ["N", 0.4924, 0.0506, 0.5528], ["N", 0.4309, 0.816, 0.8425], ["O", 0.5687, 0.5547, 0.403], ["O", 0.1713, 0.1556, 0.5656], ["Hf", 0.2739, 0.6128, 0.763], ["Sr", 0.7624, 0.215, 0.9387], ["Hf", 0.7809, 0.4085, 0.6989], ["Sr", 0.9054, 0.6359, 0.6574], ["O", 0.1133, 0.8021, 0.5465], ["Sr", 0.7466, 0.904, 0.6072], ["N", 0.3801, 0.889, 0.3981], ["Sr", 0.7409, 0.9707, 0.4409], ["Sr", 0.4356, 0.7778, 0.6074], ["N", 0.5177, 0.7313, 0.9568], ["O", 0.845, 0.4568, 0.556], ["O", 0.2061, 0.981, 0.4808], ["O", 0.1184, 0.6496, 0.7386], ["Sr", 0.1826, 0.6192, 0.5176], ["Sr", 0.6492, 0.1104, 0.7006], ["Hf", 0.1029, 0.9065, 0.4451], ["Sr", 0.5495, 0.3674, 0.6388], ["Hf", 0.6011, 0.9199, 0.5294], ["O", 0.634, 0.6463, 0.7512], ["O", 0.181, 0.6442, 0.8105], ["Hf", 0.3196, 0.6748, 0.8484], ["O", 0.9522, 0.8597, 0.4669], ["N", 0.5931, 0.7511, 0.5559], ["N", 0.8324, 0.7759, 0.7043], ["O", 0.8716, 0.7287, 0.6008], ["O", 0.2017, 0.7666, 0.8789], ["Hf", 0.8596, 0.4419, 0.5045], ["O", 0.8292, 0.4952, 0.8322], ["O", 0.2845, 0.454, 0.7403], ["N", 0.3796, 0.3651, 0.9775], ["O", 0.5694, 0.2191, 0.9667], ["N", 0.1596, 0.7513, 0.4203], ["Hf", 0.989, 0.1648, 0.8456], ["Sr", 0.2232, 0.7902, 0.6895], ["Sr", 0.4726, 0.0595, 0.6193], ["N", 0.6853, 0.1695, 0.6338], ["O", 0.7253, 0.8356, 0.8749], ["O", 0.2713, 0.9279, 0.6185], ["Sr", 0.2495, 0.5044, 0.4292], ["O", 0.0093, 0.2797, 0.8032], ["Sr", 0.0829, 0.809, 0.6078], ["N", 0.6491, 0.3149, 0.7202], ["Sr", 0.5039, 0.7322, 0.4387], ["N", 0.2412, 0.2372, 0.4288], ["O", 0.0368, 0.0296, 0.4085], ["Sr", 0.5897, 0.551, 0.8407], ["O", 0.5888, 0.3672, 0.8097], ["O", 0.7225, 0.7596, 0.4178], ["O", 0.2205, 0.4785, 0.565], ["O", 0.1991, 0.5131, 0.9563], ["O", 0.8252, 0.2275, 0.8632], ["O", 0.3739, 0.2526, 0.6249], ["N", 0.914, 0.2621, 0.6867], ["Sr", 0.735, 0.778, 0.9375], ["Sr", 0.9313, 0.6665, 0.4318], ["Sr", 0.7794, 0.3323, 0.7863], ["N", 0.8764, 0.4912, 0.7383], ["Sr", 0.0174, 0.2467, 0.434], ["O", 0.5601, 0.0499, 0.4073], ["Sr", 0.8015, 0.9468, 0.791], ["O", 0.0129, 0.4677, 0.4117], ["O", 0.5721, 0.8833, 0.6476], ["O", 0.4159, 0.6005, 0.8005], ["Sr", 0.1679, 0.3007, 0.921], ["Sr", 0.5939, 0.2186, 0.8551], ["O", 0.033, 0.2004, 0.965], ["N", 0.7728, 0.9819, 0.5379], ["Sr", 0.506, 0.798, 0.7796], ["O", 0.8217, 0.5918, 0.9058], ["Hf", 0.8126, 0.6652, 0.7483], ["Sr", 0.9808, 0.1082, 0.533], ["Sr", 0.5025, 0.4362, 0.7556], ["Sr", 0.0237, 0.1491, 0.7487], ["N", 0.0769, 0.9498, 0.7193], ["Sr", 0.6076, 0.363, 0.433], ["O", 0.2711, 0.9586, 0.9525], ["O", 0.9092, 0.2025, 0.5864], ["Sr", 0.8994, 0.7803, 0.5285], ["O", 0.6086, 0.9951, 0.8112], ["O", 0.4215, 0.6297, 0.6518], ["Sr", 0.015, 0.508, 0.7965], ["Sr", 0.5252, 0.5529, 0.5217], ["Sr", 0.2711, 0.4985, 0.6281], ["Sr", 0.2659, 0.9722, 0.5455], ["O", 0.6917, 0.4524, 0.487]]}, "definitions": "The barrier for holes is the channel's valence edge less the insulator's, and that for electrons is the insulator's conduction edge less the channel's. By our own rule, the glass's valence edge passes over one filled level for every 20 anions, which in oxides usually puts it 0.2 to 0.7 eV under the highest, and with nitrogen can put it further. Its conduction edge passes over up to as many empty levels that are spread over fewer than ten atoms.", "notes_on_the_results": {"why_null": "Most of this design's stacks have no gap, so charge can cross their interfaces and pin the line-up. The mean barriers are left null, as are those of each stack with no gap."}, "run_times": ["r²SCAN and HSE06 on the channel's crystal in our DFT code (8 atoms): 40 s on 16 vCPUs (AMD EPYC).", "melt, quench and vibrations of the glass with PET-MAD, 6 runs (102 atoms): 1,720 to 3,117 s each on 4 vCPUs (AMD EPYC).", "r²SCAN relaxation of the glass in our DFT code, 6 runs (102 atoms): 354 to 1,417 s each on 16 vCPUs (Intel Xeon).", "levels of the glass in our DFT code, once with HSE06 and twice with dielectric-dependent PBE0, 6 runs (102 atoms): 553 to 1,853 s each on 16 vCPUs (AMD EPYC, Intel Xeon).", "melt and quench of the insulator on the channel with PET-MAD, 10 runs (223 atoms): 496 to 1,377 s each on 16 vCPUs (AMD EPYC, Intel Xeon).", "r²SCAN relaxation of the stack in our DFT code, 10 runs (223 atoms): 340 to 1,038 s each on 16 vCPUs (AMD EPYC, Intel Xeon)."]}